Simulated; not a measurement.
{"title": "Diffusion of Cu through ScAl, by Sc vacancies", "series": ["Cu in intermetallic compounds, on a host atom's site", "Guests in ScAl, on the Sc site"], "method": "Plane-wave PAW DFT in our DFT code, in a neutral periodic cell of the ideal crystal, of fixed size, at 0 K, with no zero-point energy or spin–orbit coupling. The learned potential PET-OMat-S 1.0 proposed starting structures, and gives none of the values. r²SCAN relaxed them with quicker settings: a 2×2×2 k-mesh, a smearing of 0.2 eV, coarser grids, larger cores for a host's late metals, and plane waves that fade out around 390 eV. r²SCAN's energies are single points at those structures, on a 5×5×5 mesh (interpolated from a coarser one) with that cutoff at 450 eV and a search for lower electronic and magnetic states, and are extrapolated from a smearing of 0.1 eV to none. PBEsol, RPBE and optB86b-vdW gave single points on the coarse mesh, with spin only where r²SCAN has moments and with those structures stretched to each one's own lattice, and take r²SCAN's correction for the mesh.", "search": "The potential found 8 forms and tried 69 paths between them. r²SCAN then made 10 relaxations, screened the saddles that could matter by single points, and made 9 climbing-image elastic bands, from bent starts. No saddle's vibrations were calculated. The search allows one vacancy, within 6.1 Å of the guest, and at most one host atom on a wrong site, so it leaves out clusters of vacancies. This is diffusion through the perfect lattice, while in a real film grain boundaries are often much faster.", "definitions": "The migration barrier is the highest saddle of the lowest path found on which the guest can travel without end, over the defect's lowest form. The pair has to travel as a whole, so the vacancy must also get round the guest, or leave it and come back. A binding energy is positive where the two attract. The activation energies are the highest saddle over the lone guest on its site, with and without the cost of making the vacancy, and hold at low temperature while few guests are paired. But where a vacancy costs less than the binding energy, most guests on these sites are paired in equilibrium, so the one with equilibrium vacancies counts from the pair, and equals the migration barrier. Clusters aren't allowed for. A guest that prefers another sort of site has to pay that difference too. A removed host atom goes to a reservoir at either of two limits. Each is where the host meets that pure element (hexagonal close-packed Sc; face-centred cubic Al) or, if that comes first, where the other element's vacancies cost nothing. Each method has its own limits, which are named as in r²SCAN. These are outer bounds, which ignore antisites, the host's other compounds and any that the guest would form. A relaxation volume is by how much the defect would swell a free crystal, and directions are on the conventional cell's three axes.", "known_errors": "Against measurements, the main method's activation energies with equilibrium vacancies, taken at a pure element's chemical potential or midway between the two and not at these records' narrower limits, were 51% off on average (2.25 eV, and at worst 101% too high, for Mo in MoSi₂) for 10 cases in TiC, ZrC, NbC, NiAl, MoSi₂, TiSi₂, CoSi₂ and TiN, and 9 were too high. That misses our mark for the values. The other functionals erred alike. The cell's size and the search's limits explain a part. The rest, which wasn't tested, is probably that real samples are off stoichiometry, and diffuse by clusters of defects or along boundaries. So diffusion in a real film may be many decades faster. The barrier wasn't checked apart from the other terms. In tests, a final mesh 1.6 times as dense moved 9 barriers by 0.01 eV on average (0.4% of their size, and 0.03 eV at most), and 21 vacancies' formation energies by 0.03 eV on average (1.4% of their size, and 0.13 eV at most). Cells of twice the size moved 14 barriers by 0.09 eV on average (3.0% of their size, and 0.39 eV at most), and 12 vacancies' formation energies by 0.07 eV on average (2.3% of their size, and 0.29 eV at most). VASP in our DFT code's place moved 7 barriers by 0.01 eV on average (0.3% of their size, and 0.02 eV at most), and 4 vacancies' formation energies by 0.01 eV on average (0.3% of their size, and 0.02 eV at most). The search can miss a lower path or form. Of 53 routes that a test searched again, twice as hard and with other potentials, 4 ended with a saddle or a resting form over 0.1 eV lower, and 2 with one that much higher, by up to 23% of the barrier. Binding energies are less sure in proportion. The denser mesh moved 7 of them by 0.03 eV on average (9% of their size, and 0.06 eV at most), and the larger cells moved 10 by 0.04 eV (10%, and 0.14 eV at most).", "doubts": ["Some of these results are doubtful; see the notes after them."], "host": {"name": "ScAl", "structure": "CsCl type", "space_group": "Pm-3m (221)", "r²SCAN lattice constants, Å": [3.371, 3.371, 3.371], "r²SCAN bulk modulus, GPa": 81, "supercell": "108 sites, at least 14.3 Å from their images", "formation energy, eV per atom": {"r²SCAN": -0.49, "PBEsol": -0.47, "RPBE": -0.43, "optB86b-vdW": -0.48}, "r²SCAN mean Bader charges, e": {"Sc": 1.28, "Al": -1.28}, "r²SCAN chemical potentials, in eV from the pure elements'": {"Sc-rich": {"Sc": 0.0, "Al": -0.98}, "Al-rich": {"Sc": -0.98, "Al": 0.0}}}, "values": {"migration barrier, eV": {"r²SCAN": 1.76, "PBEsol": 1.73, "RPBE": 1.5, "optB86b-vdW": 1.64}, "vacancy's formation energy, eV": {"against pure Sc": {"r²SCAN": 1.25, "PBEsol": 1.28, "RPBE": 1.04, "optB86b-vdW": 1.15}, "Sc-rich": {"r²SCAN": 1.25, "PBEsol": 1.28, "RPBE": 1.04, "optB86b-vdW": 1.15}, "Al-rich": {"r²SCAN": 0.26, "PBEsol": 0.35, "RPBE": 0.17, "optB86b-vdW": 0.2}}, "activation energy with equilibrium vacancies, eV": {"Sc-rich": {"r²SCAN": 2.86, "PBEsol": 2.88, "RPBE": 2.4, "optB86b-vdW": 2.65}, "Al-rich": {"r²SCAN": 1.87, "PBEsol": 1.94, "RPBE": 1.54, "optB86b-vdW": 1.7}}, "binding energy of the lowest pair, eV": {"r²SCAN": 0.15, "PBEsol": 0.13, "RPBE": 0.13, "optB86b-vdW": 0.14}, "activation energy at a fixed concentration of vacancies, eV": {"r²SCAN": 1.61, "PBEsol": 1.6, "RPBE": 1.36, "optB86b-vdW": 1.5}, "r²SCAN binding energy of a pair 4.77 Å apart, partly with the quicker settings, eV": -0.5, "the path's highest hop that moves the guest": {"in which": "an atom of Al moves 2.12 Å and the guest moves 1.85 Å", "its top over the lowest pair, eV": {"r²SCAN": 1.16, "PBEsol": 1.1, "RPBE": 0.99, "optB86b-vdW": 1.03}}, "directions": "That barrier is for travel in all three dimensions.", "agreement": "r²SCAN, PBEsol, RPBE and optB86b-vdW put the migration barrier from 1.50 to 1.76 eV, a spread of 15% of r²SCAN's value."}, "rates": {"about": "Each is log₁₀ of a rate in s⁻¹, as ν exp(−E/kT) with that functional's energy. ν is 3.2 THz, the frequency in a sine-shaped well of the limiting hop's r²SCAN height, length and mass. That leaves out the entropy and the number of equivalent hops, which can add two or more decades, and an error of 0.1 eV is 0.75 decades at 400 °C.", "one pair's passages over the highest saddle": {"100 °C": {"r²SCAN": -11.2, "PBEsol": -10.8, "RPBE": -7.7, "optB86b-vdW": -9.6}, "400 °C": {"r²SCAN": -0.6, "PBEsol": -0.4, "RPBE": 1.3, "optB86b-vdW": 0.3}, "800 °C": {"r²SCAN": 4.3, "PBEsol": 4.4, "RPBE": 5.5, "optB86b-vdW": 4.8}}}, "the lowest form, in r²SCAN": {"form": "The guest is on a site of Sc, 0.15 Å from its centre. Empty site: Sc (3.2 Å from the guest).", "guest's nearest atoms' distances, Å": {"Al": [2.62, 2.62, 2.62, 2.62, 2.66, 2.66, 2.66, 2.66], "Sc": [3.34, 3.34, 3.34, 3.34]}, "guest's Bader charge, e": -1.23, "guest's Bader volume, Å³": 19.4, "guest's moment, μB": 0.0, "relaxation volume, Å³": -20.3, "atoms around the guest (x y z from it, Å)": "Al 1.44 1.43 1.65; Al -1.44 1.43 1.65; Al -1.44 -1.44 1.65; Al 1.44 -1.44 1.65; Al -1.47 -1.47 -1.65; Al -1.47 1.47 -1.65; Al 1.47 -1.47 -1.65; Al 1.47 1.47 -1.65; Sc 0.00 3.34 -0.05; Sc 0.00 -3.34 -0.05; Sc 3.34 0.00 -0.05; Sc -3.34 0.00 -0.05"}, "the highest saddle, in r²SCAN": {"on a hop in which": "an atom of Sc moves 3.66 Å", "that atom's nearest atoms' distances, Å": {"Al": [2.71, 2.71, 2.76, 2.79]}, "guest's nearest atoms' distances, Å": {"Al": [2.57, 2.61, 2.67, 2.67, 2.78, 2.78, 2.81, 2.82], "Sc": [2.89, 3.33, 3.34]}, "guest's Bader charge, e": -1.08, "guest's Bader volume, Å³": 19.1, "guest's moment, μB": 0.0, "relaxation volume, Å³": -10.7, "atoms around the guest (x y z from it, Å)": "Al 1.29 -1.81 1.29; Al -1.55 1.42 -1.55; Al 1.70 1.27 -1.61; Al -1.61 1.26 1.72; Al 1.42 -1.88 -1.48; Al -1.49 -1.88 1.42; Al 1.85 0.99 1.87; Al -1.47 -1.92 -1.46; Sc 0.17 2.88 0.19; Sc -0.04 -0.28 -3.32; Sc -3.32 -0.28 -0.03; Sc 3.45 -0.44 -0.04; Sc -0.04 -0.45 3.46"}, "path": {"about": "Energies here are r²SCAN's with the quicker settings, over form A, which is the lowest with the final ones. These hops can be repeated without end, and each round advances the guest by 2.38 Å along [1 0 -1] on average.", "forms": {"A": {"energy, eV": 0.0, "form": "The guest is on a site of Sc, 0.15 Å from its centre. Empty site: Sc (3.2 Å from the guest)."}, "B": {"energy, eV": 0.42, "form": "The guest lies off the sites, 0.89 Å from the nearest. Empty sites: Sc (0.9 Å from the guest), Sc (4.9 Å from the guest)."}, "C": {"energy, eV": 0.65, "form": "The guest is on a site of Sc, 0.45 Å from its centre. Empty site: Sc (4.3 Å from the guest)."}, "D": {"energy, eV": 0.94, "form": "The guest lies off the sites, 0.73 Å from the nearest. Empty or shared sites: Al (0.7 Å from the guest), Sc (2.2 Å from the guest). An atom of Al (2.7 Å from the guest) stands on a site of Sc."}, "E": {"energy, eV": 0.88, "form": "The guest lies off the sites, 0.88 Å from the nearest. Empty or shared sites: Al (0.9 Å from the guest), Sc (2.0 Å from the guest). An atom of Al (3.7 Å from the guest) stands on a site of Sc."}}, "hops": [{"from": "B", "to": "C", "in which": "an atom of Sc moves 3.66 Å", "top, eV": 1.7}, {"from": "C", "to": "D", "in which": "an atom of Al moves 2.12 Å and the guest moves 1.85 Å", "top, eV": 1.16}, {"from": "D", "to": "E", "in which": "an atom of Sc moves 3.59 Å", "top, eV": 1.66}, {"from": "E", "to": "D", "in which": "an atom of Sc moves 3.59 Å", "top, eV": 1.66}, {"from": "D", "to": "C", "in which": "an atom of Al moves 2.12 Å and the guest moves 1.85 Å", "top, eV": 1.16}, {"from": "C", "to": "B", "in which": "an atom of Sc moves 3.66 Å", "top, eV": 1.7}]}, "notes_on_the_results": {"doubts": ["With the highest saddle the whole cell distorts (its far half by 0.15 Å), so that energy may depend much on the cell's size.", "In r²SCAN the guest and a vacancy on the Sc sites still repel by 0.50 eV when 4.77 Å apart. If that comes from the cell's size, that site's solution, binding and activation energies are off by up to as much.", "A host atom's hop limits the path, and atoms can take wrong sites well under its top. Cycles with two host atoms on wrong sites weren't tried, so the barrier is an upper bound."]}, "run_times": ["r²SCAN relaxation of the perfect supercell, in our DFT code (108 atoms): 83 s on 16 vCPUs (AMD EPYC).", "r²SCAN single points at the full cutoff, on the fine mesh with a search for lower electronic states, and on the coarse mesh, in our DFT code, 9 runs (107 to 108 atoms): 31 to 44 s each on one H100.", "single points in PBEsol, RPBE, optB86b-vdW, in our DFT code, 4 runs (107 to 108 atoms): 9 to 34 s each on one H100.", "relaxations of a reference crystal or molecule in each functional, in our DFT code, 8 runs (1 to 2 atoms): 5 to 20 s each on 8 vCPUs (AMD EPYC).", "a search for forms and paths with the learned potential PET-OMat-S 1.0, which only proposes structures (107 atoms): 725 s on 8 vCPUs (AMD EPYC).", "a stretch of the search for the lowest path, which is many r²SCAN relaxations and elastic bands, in our DFT code (107 atoms): 241 s on one H100.", "a search for single sites' forms with the learned potential PET-OMat-S 1.0, which only proposes structures, 2 runs (107 to 108 atoms): 34 to 115 s each on 4 vCPUs (Intel Xeon).", "r²SCAN relaxations of one site, in our DFT code, 2 runs (107 to 108 atoms): 68 to 159 s each on 8 vCPUs (AMD EPYC)."]}